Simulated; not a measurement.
{"formula": "Co2NiPdAl4", "space_group": "R-3m", "property": "electric field gradients and quadrupole couplings", "method": {"name": "r²SCAN", "program": "our DFT code", "known_error": "In our tests on 74 crystals, none a known magnet or with a U, 83 quadrupole couplings lay typically 10% from the measured ones, but small ones can be far off, and in four salts with nearly degenerate d orbitals Fe's Mössbauer splittings were mostly 1.6 to 3 times too large."}, "notes": ["The gradients are for atoms at rest. Vzz is the tensor's principal value of largest size. A coupling is the size of eQVzz/h, for the isotope's tabulated quadrupole moment Q (Stone, IAEA, INDC(NDS)-0833, 2021). A site's number counts its element's sites in the structure's order.", "The gradient at Pd is what is left of large parts that cancel. In our repeats of gradients over 0.3 × 10²¹ V/m² that passed our other checks, our DFT code's and VASP's sizes differed by over a quarter at 3 of 36 sites of Pd and 12 of 55 of Pt.", "The gradient at Ni is less sure than the known error says. In our repeats of gradients over 0.3 × 10²¹ V/m² that passed our other checks, our DFT code's and VASP's sizes differed by over a quarter at 17 of 48 sites of Ni and 12 of 44 of Ir, against 4% of all others.", "The gradients are those of the magnetic state, whose order, uneven filling of the orbitals or slight distortion can give a site a gradient or an asymmetry that the structure's symmetry forbids. Where it makes a site's atoms differ, the largest is given. An NQR line leaves out the hyperfine field of that order, which would split it.", "The remaining notes are on the crystal's structure and ground state.", "r²SCAN puts the magnetic metals Cr, Fe and Co too low in energy beside many of their compounds, so one that has been made can seem unstable, most of all where that element is among its competing phases.", "r²SCAN can give a metal moments that are too large, or that the real one lacks, and can choose the wrong order."], "caution": "Some of these results are doubtful; see the notes after them.", "structure": {"cell": {"a": 4.119, "c": 20.221}, "sites": [["Co", "6c", 0, 0, 0.2507], ["Ni", "3a", 0, 0, 0], ["Pd", "3b", 0, 0, 0.5], ["Al", "6c", 0, 0, 0.1216], ["Al", "6c", 0, 0, 0.3723]], "relaxed_in": "r²SCAN", "starting_structure": "a calculated one from the Alexandria database"}, "values": {"sites": {"Co": {"Vzz_1e21_V_per_m2": 0.03}, "Ni": {"Vzz_1e21_V_per_m2": -0.3, "asymmetry": 0.0, "isotope": "61Ni", "quadrupole_coupling_size_MHz": 1.18, "highest_NQR_line_MHz": 0.59}, "Pd": {"Vzz_1e21_V_per_m2": 0.34, "asymmetry": 0.0, "isotope": "105Pd", "quadrupole_coupling_size_MHz": 5.37, "highest_NQR_line_MHz": 1.61}, "Al1": {"Vzz_1e21_V_per_m2": 0.17, "asymmetry": 0.0, "Vzz_axis": "along c (along its bonds to Co and Ni)", "isotope": "27Al", "quadrupole_coupling_size_MHz": 0.618, "highest_NQR_line_MHz": 0.185}, "Al2": {"Vzz_1e21_V_per_m2": -0.12, "asymmetry": 0.0, "Vzz_axis": "along c (along its bonds to Co and Pd)", "isotope": "27Al", "quadrupole_coupling_size_MHz": 0.416, "highest_NQR_line_MHz": 0.125}}}, "ground_state": {"method": "r²SCAN", "program": "our DFT code", "energy_above_hull_meV_per_atom": 35, "magnetic_order": "ferromagnetic"}, "notes_on_the_results": {"notes": ["By Löwdin's projections, Al1's p orbital along the axis of Vzz holds 0.81 electrons, and the two across it 0.81 each on average; Al2's p orbital along the axis of Vzz holds 0.82 electrons, and the two across it 0.82 each on average. These counts move charge from anions to cations, so they compare only between sites with like neighbours, and to about 0.03 electron. In our tests an imbalance of under 0.2 electron followed the gradient poorly.", "At Co, Ni and Pd, a coarser mesh of k-points may change the gradient by up to a quarter, or by 0.04 × 10²¹ V/m² where it is small.", "At Co the asymmetry comes out as 0.00, and 59Co's coupling and highest NQR line as 0.338 and 0.072 MHz. Only Vzz is given as a value, and it shows only that the gradient is near zero, since in a metal so small a one may be mostly the k-mesh's noise."]}, "run_times": {"this_property": ["Our DFT code, r²SCAN single point with electric field gradients, 2 runs (8 atoms, spin-polarised): 38 s (2,048 k-points) and 56 s (4,000 k-points) on 16 vCPUs (AMD EPYC).", "Our DFT code, r²SCAN single point (8 atoms, 864 k-points, spin-polarised): 70 s on 4 vCPUs (AMD EPYC).", "Together these used 30 vCPU-minutes."]}}